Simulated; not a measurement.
{"formula": "KFePdF6", "space_group": "P312", "property": "effective masses", "method": {"name": "r²SCAN+U without spin–orbit coupling or phonons, as the bare bands' conductivity masses, averaged over each edge's carriers at 300 K", "program": "The DFT code and BoltzTraP2 26.3.1"}, "notes": ["A carrier's mass is the harmonic mean over directions.", "The distance to the next band is the least at one k-point, among the states within 0.1 eV of the edge.", "A density-of-states mass is that of one band with both spins which would hold as many carriers.", "The moments are held in their order, which a real crystal may have lost at 300 K. Another order, even of nearly the same energy, can halve or double a heavy mass.", "Values are capped at 50 mₑ. A heavier mass is only rough, and the interpolation's noise can make it far too light.", "These masses can depend strongly on the U, and with the same U two codes differed by a quarter in one of our tests. Real carriers in such a crystal may hop as small polarons, which are left out.", "Coordinates of k are in the reciprocal axes of the conventional cell.", "The remaining notes are on the crystal's structure and ground state.", "r²SCAN+U can choose the wrong magnetic order, or give one to a crystal that really has none."], "caution": "Some of these results are doubtful; see the notes after them.", "structure": {"cell": {"a": 5.547, "c": 5.535}, "sites": [["K", "1a", 0, 0, 0], ["Fe", "1d", "1/3", "2/3", 0.5], ["Pd", "1f", "2/3", "1/3", 0.5], ["F", "6l", 0.0311, 0.3856, 0.3046]], "relaxed_in": "r²SCAN+U (U = 2.5 eV on Fe)", "starting_structure": "a calculated one from the Alexandria database"}, "values": {"electron_mass_mₑ": 22, "electron_masses_by_direction_mₑ": {"in the ab plane": 19, "along c": 33}, "electron_density_of_states_mass_mₑ": 14, "effective_density_of_conduction_states_at_300_K_per_cm3": 1.3e+21, "conduction_bottom_at": "near k = (0.31, 0.31, 0.34)", "distance_to_the_next_conduction_band_of_its_spin_eV": 0.03, "distance_to_the_conduction_bottom_of_the_other_spin_eV": 0.27, "hole_mass_mₑ": 17, "hole_masses_by_direction_mₑ": {"in the ab plane": 12, "along c": "over 50"}, "hole_density_of_states_mass_mₑ": 13, "effective_density_of_valence_states_at_300_K_per_cm3": 1.1e+21, "valence_top_at": "near k = (0, 0, 0.33)", "distance_to_the_next_valence_band_of_its_spin_eV": 0.0, "distance_to_the_valence_top_of_the_other_spin_eV": 0.31}, "ground_state": {"method": "r²SCAN+U", "program": "dft", "energy_above_hull_meV_per_atom": 35, "magnetic_order": "ferrimagnetic", "kind_of_order_is_decided_in_this_method": false}, "notes_on_the_results": {"notes": ["Holes, whose edge lies at a point near k = (0, 0, 0.33): 11.6 mₑ in the ab plane and 160 along c, with a harmonic mean of 16.8. Their density-of-states mass, that of one band with both spins which would hold as many carriers as all their valleys do, is 12.5 mₑ. At the edge's own wavevector, the next band of its spin lies 0.02 eV lower. Among the states within 0.1 eV of the edge, that vertical distance falls to zero. The other spin's edge lies about 0.31 eV lower.", "HSE06 puts the conduction bottom near k = (0, 0, 0.25), so the electrons' masses may differ from these.", "HSE06 puts the valence top near k = (0, 0, 0.25), so the holes' masses may differ from these.", "The gap of these bands, 2.37 eV, is well under HSE06's, 4.14, but HSE06 can overstate the gaps of such compounds, so either may be the nearer.", "The remaining notes are on the crystal's structure and ground state.", "The magnetic order is undecided, since the lowest states are too close to rank with confidence.", "The crystal has moments on Pd, which has no U, and in our tests on such compounds the gap in r²SCAN+U was typically a third of HSE06's."], "on_the_method": {"known_error": "We have no test on magnets or on bands as narrow as its electrons' and holes', whose masses depend strongly on the functional and the U, and whose real carriers often hop as small polarons."}}, "run_times": {"this_property": ["r²SCAN+U single point with band energies, 4 runs (9 atoms, 392 k-points, spin-polarised): from 18 s to 31 s (both of those: bands at 320 k-points) on 16 vCPUs, summing to 92 s.", "r²SCAN+U single point with band energies (9 atoms, 392 k-points, bands at 2 k-points, spin-polarised): 24 s on 4 vCPUs (Intel Xeon).", "BoltzTraP2, band interpolation and Boltzmann transport (9 atoms, 10 bands, 68 irreducible k-points): 6 s on 4 vCPUs (AMD EPYC).", "Together these used 27 vCPU-minutes."]}}